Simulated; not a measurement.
{"material": "amorphous Si₁₇Se₈₃", "nominal_atomic_percent": {"Se": 83.0, "Si": 17.0}, "how_its_cells_were_made": "A learned potential (a NEP) cooled 6 melts of about 100 atoms (starting temperature 1200 K) at 0.7 K/ps, under 0.3 GPa, and another, PET-MAD, annealed them. VASP, in r²SCAN+rVV10 without spin, then relaxed each glass's atoms and volume at 0 K. The melts were cooled under a load, which was chosen to bring six trial glasses near their measured densities. So fast a quench leaves more disorder than a real glass has, and the composition may really crystallise or unmix.", "cell": "Number 1 of 6. One cell's values scatter about the glass's.", "atoms_in_the_cell": {"Se": 83, "Si": 17}, "structure": {"method": "A learned potential's quench, last relaxed in r²SCAN+rVV10 by our DFT code.", "cubic_cell_side_angstrom": 14.635, "positions_angstrom": {"Se": [[12.66, 10.01, 10.46], [5.13, 3.98, 11.22], [9.83, 12.09, 2.27], [6.78, 9.52, 0.31], [3.63, 2.11, 2.32], [8.87, 7.44, 1.16], [11.78, 6.98, 13.87], [9.92, 10.25, 13.17], [5.12, 13.47, 2.87], [7.7, 6.62, 12.2], [7.02, 12.03, 7.19], [7.95, 8.1, 9.15], [13.05, 0.72, 5.37], [3.76, 1.61, 8.86], [12.03, 1.32, 3.27], [8.53, 1.25, 8.74], [0.88, 14.54, 3.29], [1.71, 13.88, 6.89], [12.41, 4.59, 5.67], [5.91, 10.38, 12.96], [11.54, 11.68, 7.48], [9.18, 11.72, 10.07], [5.31, 9.82, 2.14], [10.2, 4.97, 8.38], [6.53, 1.55, 14.52], [7.1, 0.19, 10.35], [6.77, 4.13, 2.83], [13.81, 10.67, 13.83], [9.24, 4.08, 14.62], [0.68, 14.61, 10.42], [2.84, 10.86, 14.59], [13.42, 11.79, 11.81], [10.16, 8.0, 9.9], [6.81, 12.56, 13.01], [5.87, 5.02, 6.35], [1.67, 6.76, 14.53], [13.11, 2.6, 8.79], [8.92, 2.82, 5.53], [6.26, 11.46, 3.48], [5.66, 5.5, 0.13], [13.73, 6.23, 8.9], [13.94, 0.74, 0.1], [11.44, 9.45, 4.26], [3.2, 5.46, 3.43], [2.31, 4.41, 14.52], [11.96, 2.09, 14.46], [9.94, 14.07, 13.07], [1.59, 7.93, 6.49], [1.83, 8.66, 2.83], [1.86, 13.84, 1.27], [13.54, 11.41, 6.18], [1.67, 11.47, 1.86], [9.31, 10.29, 3.87], [8.49, 9.28, 7.11], [1.34, 4.22, 11.22], [6.7, 8.72, 5.71], [8.07, 0.32, 1.24], [0.02, 3.57, 2.77], [11.18, 0.53, 6.72], [1.33, 10.75, 9.0], [4.81, 2.98, 5.76], [4.58, 9.23, 8.62], [11.16, 0.1, 11.16], [1.17, 9.6, 13.4], [13.41, 5.39, 13.47], [12.41, 9.78, 2.14], [12.46, 3.4, 12.6], [4.01, 12.91, 9.85], [0.55, 3.01, 7.69], [0.55, 9.14, 4.74], [9.11, 6.26, 4.9], [3.58, 10.96, 5.71], [2.91, 5.73, 8.49], [13.55, 13.57, 9.15], [5.87, 14.1, 6.79], [10.28, 13.08, 6.11], [3.83, 7.16, 11.87], [12.12, 12.14, 2.37], [8.02, 2.67, 13.15], [10.95, 6.39, 1.43], [0.32, 7.12, 1.75], [10.1, 2.01, 10.31], [6.86, 0.36, 3.22]], "Si": [[14.09, 1.4, 2.27], [0.26, 12.35, 7.76], [12.41, 4.61, 7.97], [7.89, 5.9, 14.38], [2.45, 14.38, 9.0], [10.43, 10.02, 10.95], [10.19, 4.64, 6.1], [5.47, 10.35, 6.81], [0.9, 4.8, 9.06], [4.65, 3.7, 3.59], [5.6, 5.82, 12.51], [7.58, 4.56, 4.9], [2.19, 3.89, 2.1], [2.69, 9.74, 7.43], [8.94, 12.14, 12.3], [5.31, 14.54, 8.97], [3.31, 5.24, 10.7]]}}, "density": {"method": "The volume that VASP's r²SCAN+rVV10 gave after the learned potential's quench.", "known_error": "It was about 4% under the measured density in 32 chalcogenide glasses and films.", "g_per_cm3": 3.73}, "thermal_conductivity": {"method": "Calculated by the harmonic theory of Allen and Feldman, in r²SCAN+rVV10 without spin, by our plane-wave PAW DFT code. That relaxed the cell's atoms again at its volume, to 0.003 eV/Å, and found its force constants by perturbation theory, at 300 eV and Γ. They were interpolated to 4×4×4 wavevectors, with the long-ranged forces of the Born charges. A mode's diffusivity sums its couplings to the others by the heat flux, and we gave that sum's delta function a Gaussian's standard deviation of 0.41 meV, which is four spacings of the lower half of the modes. The modes have Bose–Einstein statistics, and the structure is frozen at every temperature. Anharmonicity, the long free paths of sound waves, any electrons' heat and a film's interfaces are left out.", "known_error": "It usually reads low, and it failed its check on changes. For about 35 chalcogenide glasses and films at room temperature, it gave a median of about 0.75 of the measured value, and 0.6 to 1.15 for eight in ten. Most bulk selenides read about 0.7, as did Ge₂Sb₂Te₅, the best-measured film, while one laboratory's films and two Te-rich glasses mostly read high. It followed the changes among bulk Ge–Ga–Se glasses, but among like tellurides it did worse than assuming none. Other temperatures are unchecked, and many such glasses soften or crystallise below 600 K.", "at_300_k_w_per_m_k": 0.135, "along_x_y_and_z_at_300_k_w_per_m_k": [0.181, 0.108, 0.114], "by_temperature_w_per_m_k": {"100 K": 0.118, "150 K": 0.126, "200 K": 0.13, "250 K": 0.133, "300 K": 0.135, "400 K": 0.136, "500 K": 0.137, "600 K": 0.138}}, "dielectric_response": {"method": "Perturbation theory in r²SCAN+rVV10 by our DFT code, on one shifted k-point, with the ions' part from the harmonic modes at Γ. One soft mode can dominate that part in a cell.", "known_error": "These weren't checked against measurements, and defect levels in a quenched cell's gap can inflate them. In 99 chalcogenide cells the electronic constant was a median 6% above that of a method in VASP, and the static one 9%.", "electronic_dielectric_constant": 5.64, "static_dielectric_constant": 7.01, "mean_born_charges_e": {"Se": -0.47, "Si": 2.27}}, "run_times": ["r²SCAN+rVV10 relaxation, perturbation theory with a field and Allen–Feldman sums in our DFT code (100 atoms): 1,024 s on 16 vCPUs (AMD EPYC)."]}